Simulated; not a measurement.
{"formula": "SmCu2Sn2", "space_group": "P4/nmm", "property": "electric field gradients and quadrupole couplings", "method": {"name": "r²SCAN", "program": "our DFT code", "known_error": "In our tests on 74 crystals, 83 quadrupole couplings of various elements lay typically 10% from the measured ones, and within 25% four times in five, though small ones can be far off."}, "notes": ["The gradients are for atoms at rest. Vzz is the tensor's principal value of largest size. A coupling is the size of eQVzz/h, for the isotope's tabulated quadrupole moment Q (Stone, IAEA, INDC(NDS)-0833, 2021). A site's number counts its element's sites in the structure's order.", "Spin–orbit coupling is left out, which can move the gradients at and beside Sn. In our tests it moved some heavy elements' by next to nothing, and Bi's in Bi₂Se₃ by over half.", "In our tests on five metals of lanthanides with 4f in the core, each relaxed in both codes, our DFT code's and VASP's gradients at atoms other than the lanthanide and Pt differed by up to a quarter, and small ones and their asymmetries by more.", "Any hyperfine field from the 4f moments of Sm is left out.", "The remaining notes are on the crystal's structure and ground state.", "Sm is calculated as trivalent, with its 4f electrons held in the core, so their moment and levels are left out. Its PAW file is pslibrary's, regenerated with an added f projector that was set by agreement with VASP.", "r²SCAN puts grey tin, the reference for Sn, about 0.1 eV per atom too far below white tin, the metal (against the real difference in Mehl et al., arXiv:2010.07168). So a metal's formation energy can be about 0.1 eV too high for each Sn atom, as our fit to measured intermetallics also finds, with a wide scatter. That changes its energy above the hull only where elemental Sn is a competing phase.", "The ground state's values with spin–orbit coupling are our DFT code's without it, plus the changes that VASP finds in r²SCAN, since our DFT code can't add it with our PAW files that hold 4f electrons in the core."], "caution": "Some of these results are doubtful; see the notes after them.", "structure": {"origin_choice": 2, "cell": {"a": 4.412, "c": 10.563}, "sites": [["Sm", "2c", 0.25, 0.25, 0.2371], ["Cu", "2a", 0.75, 0.25, 0], ["Cu", "2c", 0.25, 0.25, 0.6364], ["Sn", "2b", 0.75, 0.25, 0.5], ["Sn", "2c", 0.25, 0.25, 0.8728]], "relaxed_in": "r²SCAN", "starting_structure": "a calculated one from the Materials Project"}, "values": {"sites": {"Sm": {"Vzz_1e21_V_per_m2": null}, "Cu1": {"Vzz_1e21_V_per_m2": -1.18, "asymmetry": 0.0, "Vzz_axis": "along c", "isotope": "63Cu", "quadrupole_coupling_size_MHz": 6.29, "highest_NQR_line_MHz": 3.14}, "Cu2": {"Vzz_1e21_V_per_m2": -0.64, "asymmetry": 0.0, "Vzz_axis": "along c (towards a neighbouring Sn)", "isotope": "63Cu", "quadrupole_coupling_size_MHz": 3.42, "highest_NQR_line_MHz": 1.71}, "Sn1": {"Vzz_1e21_V_per_m2": -15.7, "asymmetry": 0.0}, "Sn2": {"Vzz_1e21_V_per_m2": 0.87, "asymmetry": 0.0}}}, "ground_state": {"method": "r²SCAN", "program": "our DFT code", "energy_above_hull_meV_per_atom": 4, "magnetic_order_without_4f_moments": "none"}, "notes_on_the_results": {"notes": ["In 10²¹ V/m², Vzz comes out as +4.54 (asymmetry 0.00) at Sm. That isn't given as a value, since the 4f electrons are frozen as a round shell, which leaves out their own gradient.", "At Cu1, a coarser mesh of k-points changes the gradient by 5%.", "By Löwdin's projections, Cu1's d orbitals hold 9.74 electrons, and dxy + dx²−y² − (dxz + dyz)/2 − dz² is +0.01, with z along the axis of Vzz; Cu2's d orbitals hold 9.74 electrons, and dxy + dx²−y² − (dxz + dyz)/2 − dz² is 0.00, with z along the axis of Vzz. These counts move charge from anions to cations, so they compare only between sites with like neighbours, and to about 0.03 electron. A positive imbalance makes Vzz more positive, but uneven p orbitals, which aren't counted, often outweigh it.", "At Sn1 and Sn2, a coarser mesh of k-points may change the gradient by up to a quarter, or by 0.04 × 10²¹ V/m² where it is small.", "The remaining notes are on the crystal's structure and ground state.", "Learned potentials relaxed some other structures of this formula and put them higher, and DFT didn't calculate them, so one may still be lower."]}, "run_times": {"this_property": ["Our DFT code, r²SCAN single point with electric field gradients, 2 runs (10 atoms): 15 s (968 k-points) and 24 s (1,960 k-points) on 16 vCPUs (AMD EPYC).", "Our DFT code, r²SCAN single point (10 atoms, 432 k-points): 38 s on 4 vCPUs (AMD EPYC).", "Together these used 13 vCPU-minutes."]}}